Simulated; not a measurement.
{"formula": "BaTiO3", "space_group": "C222_1", "property": "shifts of the vibrations at Γ with pressure", "method": {"name": "harmonic modes at Γ, from force constants by perturbation theory in r²SCAN, in cells with 2% less and more volume, with the shape and atoms relaxed", "program": "The DFT code, with our own scripts for the modes and their slopes", "known_error": "In our tests on 14 insulators without moments, half of 62 measured slopes, all under 10 cm⁻¹ per GPa, were met within 0.4, and nine in ten within 1.1."}, "notes": ["A Grüneisen parameter is −d ln ν/d ln V, and a slope is that times the frequency over the bulk modulus, both at zero pressure and 0 K.", "A line whose frequency is imaginary or zero is given no shift.", "In our tests, two codes' Grüneisen parameters differed by up to 0.15 for lines above 170 cm⁻¹, and mostly by up to 0.4 for those from 90 to 150, and none under 90 was compared. For a line near 90 cm⁻¹ that pressure softens fast, they were −5.9 and −4.4.", "Polar modes are taken at their transverse frequencies.", "A negative frequency is an imaginary one.", "The remaining notes are on the crystal's structure and ground state.", "The crystal lies 6 meV per atom above another structure of this formula, a measured one (COD 9016624) in space group R3m.", "A real form can lie above another if it is made at high pressure or temperature. DFT can also misrank two forms, as r²SCAN puts rutile above anatase, and hcp Co above bcc.", "The gap in r²SCAN is typically 20 to 30% too narrow, by our tests."], "caution": "Some of these results are doubtful; see the notes after them.", "values": {"highest_mode_slope_cm-1_per_GPa": 5.0, "highest_mode_gruneisen_parameter": 0.76, "least_gruneisen_parameter_of_modes_from_50_cm-1": null, "modes": [{"frequency_cm-1": -16, "symmetry": "B1", "allowed_in": "Raman and infrared", "gruneisen_parameter": null, "slope_cm-1_per_GPa": null, "kinetic_energy_and_motion": "Ti 57%, Ba 34%"}, {"frequency_cm-1": 51, "symmetry": "B1", "allowed_in": "Raman and infrared", "gruneisen_parameter": null, "slope_cm-1_per_GPa": null, "kinetic_energy_and_motion": "Ba 58%, Ti 22%, O 21%"}, {"frequency_cm-1": 68, "symmetry": "A", "allowed_in": "Raman", "gruneisen_parameter": -0.2, "slope_cm-1_per_GPa": -0.1, "kinetic_energy_and_motion": "Ba 65%, Ti 24%"}, {"frequency_cm-1": 72, "symmetry": "A", "allowed_in": "Raman", "gruneisen_parameter": 2.2, "slope_cm-1_per_GPa": 1.3, "kinetic_energy_and_motion": "Ba 81%"}, {"frequency_cm-1": 83, "symmetry": "B3", "allowed_in": "Raman and infrared", "gruneisen_parameter": 2.9, "slope_cm-1_per_GPa": 2.0, "kinetic_energy_and_motion": "Ba 96%"}, {"frequency_cm-1": 95, "symmetry": "B2", "allowed_in": "Raman and infrared", "gruneisen_parameter": 2.7, "slope_cm-1_per_GPa": 2.1, "kinetic_energy_and_motion": "Ba 93%"}, {"frequency_cm-1": 99, "symmetry": "B1", "allowed_in": "Raman and infrared", "gruneisen_parameter": 2.0, "slope_cm-1_per_GPa": 1.7, "kinetic_energy_and_motion": "Ba 87%"}, {"frequency_cm-1": 100, "symmetry": "B3", "allowed_in": "Raman and infrared", "gruneisen_parameter": 2.3, "slope_cm-1_per_GPa": 1.9, "kinetic_energy_and_motion": "Ba 82%"}, {"frequency_cm-1": 102, "symmetry": "A", "allowed_in": "Raman", "gruneisen_parameter": 2.4, "slope_cm-1_per_GPa": 2.0, "kinetic_energy_and_motion": "Ba 99%"}, {"frequency_cm-1": 102, "symmetry": "B2", "allowed_in": "Raman and infrared", "gruneisen_parameter": 2.3, "slope_cm-1_per_GPa": 1.9, "kinetic_energy_and_motion": "Ba 84%"}, {"frequency_cm-1": 107, "symmetry": "B1", "allowed_in": "Raman and infrared", "gruneisen_parameter": 2.4, "slope_cm-1_per_GPa": 2.1, "kinetic_energy_and_motion": "O 47%, Ba 45%; stretches Ti–O"}, {"frequency_cm-1": 111, "symmetry": "B3", "allowed_in": "Raman and infrared", "gruneisen_parameter": 2.7, "slope_cm-1_per_GPa": 2.5, "kinetic_energy_and_motion": "Ba 96%"}, {"frequency_cm-1": 114, "symmetry": "B2", "allowed_in": "Raman and infrared", "gruneisen_parameter": 1.7, "slope_cm-1_per_GPa": 1.6, "kinetic_energy_and_motion": "Ba 96%"}, {"frequency_cm-1": 118, "symmetry": "B1", "allowed_in": "Raman and infrared", "gruneisen_parameter": 2.8, "slope_cm-1_per_GPa": 2.7, "kinetic_energy_and_motion": "Ba 83%"}, {"frequency_cm-1": 122, "symmetry": "B3", "allowed_in": "Raman and infrared", "gruneisen_parameter": 1.8, "slope_cm-1_per_GPa": 1.8, "kinetic_energy_and_motion": "Ba 99%"}, {"frequency_cm-1": 123, "symmetry": "A", "allowed_in": "Raman", "gruneisen_parameter": 1.9, "slope_cm-1_per_GPa": 1.9, "kinetic_energy_and_motion": "Ba 99%"}, {"frequency_cm-1": 137, "symmetry": "B1", "allowed_in": "Raman and infrared", "gruneisen_parameter": 1.8, "slope_cm-1_per_GPa": 2.0, "kinetic_energy_and_motion": "Ba 52%, O 38%"}, {"frequency_cm-1": 142, "symmetry": "B1", "allowed_in": "Raman and infrared", "gruneisen_parameter": 1.8, "slope_cm-1_per_GPa": 2.1, "kinetic_energy_and_motion": "Ti 42%, Ba 36%, O 22%"}, {"frequency_cm-1": 145, "symmetry": "B3", "allowed_in": "Raman and infrared", "gruneisen_parameter": 1.8, "slope_cm-1_per_GPa": 2.2, "kinetic_energy_and_motion": "O 91%"}, {"frequency_cm-1": 145, "symmetry": "B1", "allowed_in": "Raman and infrared", "gruneisen_parameter": 2.0, "slope_cm-1_per_GPa": 2.5, "kinetic_energy_and_motion": "O 95%"}, {"frequency_cm-1": 149, "symmetry": "B2", "allowed_in": "Raman and infrared", "gruneisen_parameter": 2.0, "slope_cm-1_per_GPa": 2.5, "kinetic_energy_and_motion": "O 74%, Ba 21%"}, {"frequency_cm-1": 152, "symmetry": "B2", "allowed_in": "Raman and infrared", "gruneisen_parameter": 2.3, "slope_cm-1_per_GPa": 2.9, "kinetic_energy_and_motion": "O 57%, Ba 32%"}, {"frequency_cm-1": 153, "symmetry": "B3", "allowed_in": "Raman and infrared", "gruneisen_parameter": 2.6, "slope_cm-1_per_GPa": 3.3, "kinetic_energy_and_motion": "O 42%, Ba 41%, Ti 18%"}, {"frequency_cm-1": 160, "symmetry": "A", "allowed_in": "Raman", "gruneisen_parameter": 2.4, "slope_cm-1_per_GPa": 3.1, "kinetic_energy_and_motion": "O 41%, Ba 33%, Ti 26%"}, {"frequency_cm-1": 161, "symmetry": "B1", "allowed_in": "Raman and infrared", "gruneisen_parameter": 2.4, "slope_cm-1_per_GPa": 3.1, "kinetic_energy_and_motion": "O 47%, Ba 31%, Ti 22%"}, {"frequency_cm-1": 170, "symmetry": "A", "allowed_in": "Raman", "gruneisen_parameter": 1.85, "slope_cm-1_per_GPa": 2.6, "kinetic_energy_and_motion": "O 75%, Ba 15%"}, {"frequency_cm-1": 172, "symmetry": "B1", "allowed_in": "Raman and infrared", "gruneisen_parameter": 1.64, "slope_cm-1_per_GPa": 2.3, "kinetic_energy_and_motion": "O 86%"}, {"frequency_cm-1": 180, "symmetry": "B3", "allowed_in": "Raman and infrared", "gruneisen_parameter": 2.05, "slope_cm-1_per_GPa": 3.0, "kinetic_energy_and_motion": "O 90%"}, {"frequency_cm-1": 187, "symmetry": "B2", "allowed_in": "Raman and infrared", "gruneisen_parameter": 1.52, "slope_cm-1_per_GPa": 2.3, "kinetic_energy_and_motion": "O 93%"}, {"frequency_cm-1": 188, "symmetry": "B3", "allowed_in": "Raman and infrared", "gruneisen_parameter": 2.79, "slope_cm-1_per_GPa": 4.3, "kinetic_energy_and_motion": "Ti 59%, O 35%"}, {"frequency_cm-1": 192, "symmetry": "A", "allowed_in": "Raman", "gruneisen_parameter": 0.02, "slope_cm-1_per_GPa": 0.0, "kinetic_energy_and_motion": "O 73%, Ti 24%"}, {"frequency_cm-1": 206, "symmetry": "B3", "allowed_in": "Raman and infrared", "gruneisen_parameter": 2.19, "slope_cm-1_per_GPa": 3.7, "kinetic_energy_and_motion": "Ti 55%, O 40%"}, {"frequency_cm-1": 212, "symmetry": "B2", "allowed_in": "Raman and infrared", "gruneisen_parameter": 1.11, "slope_cm-1_per_GPa": 1.9, "kinetic_energy_and_motion": "O 50%, Ti 45%; stretches Ti–O"}, {"frequency_cm-1": 224, "symmetry": "B2", "allowed_in": "Raman and infrared", "gruneisen_parameter": 2.01, "slope_cm-1_per_GPa": 3.7, "kinetic_energy_and_motion": "Ti 59%, O 40%"}, {"frequency_cm-1": 229, "symmetry": "B1", "allowed_in": "Raman and infrared", "gruneisen_parameter": 0.66, "slope_cm-1_per_GPa": 1.2, "kinetic_energy_and_motion": "O 100%"}, {"frequency_cm-1": 238, "symmetry": "B2", "allowed_in": "Raman and infrared", "gruneisen_parameter": 0.78, "slope_cm-1_per_GPa": 1.5, "kinetic_energy_and_motion": "O 55%, Ti 42%"}, {"frequency_cm-1": 240, "symmetry": "A", "allowed_in": "Raman", "gruneisen_parameter": -1.91, "slope_cm-1_per_GPa": -3.8, "kinetic_energy_and_motion": "O 60%, Ti 38%"}, {"frequency_cm-1": 240, "symmetry": "B1", "allowed_in": "Raman and infrared", "gruneisen_parameter": -0.22, "slope_cm-1_per_GPa": -0.4, "kinetic_energy_and_motion": "O 65%, Ti 33%"}, {"frequency_cm-1": 246, "symmetry": "B3", "allowed_in": "Raman and infrared", "gruneisen_parameter": 0.55, "slope_cm-1_per_GPa": 1.1, "kinetic_energy_and_motion": "O 64%, Ti 35%"}, {"frequency_cm-1": 258, "symmetry": "B2", "allowed_in": "Raman and infrared", "gruneisen_parameter": -0.46, "slope_cm-1_per_GPa": -1.0, "kinetic_energy_and_motion": "Ti 51%, O 46%"}, {"frequency_cm-1": 269, "symmetry": "A", "allowed_in": "Raman", "gruneisen_parameter": -0.01, "slope_cm-1_per_GPa": 0.0, "kinetic_energy_and_motion": "O 99%"}, {"frequency_cm-1": 273, "symmetry": "B3", "allowed_in": "Raman and infrared", "gruneisen_parameter": 0.09, "slope_cm-1_per_GPa": 0.2, "kinetic_energy_and_motion": "O 97%"}, {"frequency_cm-1": 288, "symmetry": "B1", "allowed_in": "Raman and infrared", "gruneisen_parameter": 1.99, "slope_cm-1_per_GPa": 4.7, "kinetic_energy_and_motion": "O 65%, Ti 34%"}, {"frequency_cm-1": 289, "symmetry": "B3", "allowed_in": "Raman and infrared", "gruneisen_parameter": -0.91, "slope_cm-1_per_GPa": -2.2, "kinetic_energy_and_motion": "O 50%, Ti 48%; stretches Ti–O"}, {"frequency_cm-1": 299, "symmetry": "A", "allowed_in": "Raman", "gruneisen_parameter": 1.04, "slope_cm-1_per_GPa": 2.6, "kinetic_energy_and_motion": "O 77%, Ti 23%"}, {"frequency_cm-1": 303, "symmetry": "B1", "allowed_in": "Raman and infrared", "gruneisen_parameter": 2.22, "slope_cm-1_per_GPa": 5.6, "kinetic_energy_and_motion": "O 53%, Ti 45%"}, {"frequency_cm-1": 309, "symmetry": "B2", "allowed_in": "Raman and infrared", "gruneisen_parameter": 1.26, "slope_cm-1_per_GPa": 3.2, "kinetic_energy_and_motion": "O 79%, Ti 21%"}, {"frequency_cm-1": 317, "symmetry": "B3", "allowed_in": "Raman and infrared", "gruneisen_parameter": -0.69, "slope_cm-1_per_GPa": -1.8, "kinetic_energy_and_motion": "O 78%, Ti 22%"}, {"frequency_cm-1": 327, "symmetry": "A", "allowed_in": "Raman", "gruneisen_parameter": 2.78, "slope_cm-1_per_GPa": 7.5, "kinetic_energy_and_motion": "Ti 60%, O 40%; stretches Ti–O"}, {"frequency_cm-1": 330, "symmetry": "A", "allowed_in": "Raman", "gruneisen_parameter": 1.89, "slope_cm-1_per_GPa": 5.1, "kinetic_energy_and_motion": "O 71%, Ti 29%; stretches Ti–O"}, {"frequency_cm-1": 332, "symmetry": "B1", "allowed_in": "Raman and infrared", "gruneisen_parameter": 0.96, "slope_cm-1_per_GPa": 2.6, "kinetic_energy_and_motion": "O 56%, Ti 43%; stretches Ti–O"}, {"frequency_cm-1": 336, "symmetry": "B2", "allowed_in": "Raman and infrared", "gruneisen_parameter": 3.2, "slope_cm-1_per_GPa": 8.9, "kinetic_energy_and_motion": "O 67%, Ti 33%; stretches Ti–O"}, {"frequency_cm-1": 350, "symmetry": "B3", "allowed_in": "Raman and infrared", "gruneisen_parameter": 2.68, "slope_cm-1_per_GPa": 7.7, "kinetic_energy_and_motion": "O 79%, Ti 21%; stretches Ti–O"}, {"frequency_cm-1": 367, "symmetry": "B1", "allowed_in": "Raman and infrared", "gruneisen_parameter": 1.4, "slope_cm-1_per_GPa": 4.2, "kinetic_energy_and_motion": "Ti 51%, O 48%"}, {"frequency_cm-1": 385, "symmetry": "A", "allowed_in": "Raman", "gruneisen_parameter": 0.71, "slope_cm-1_per_GPa": 2.3, "kinetic_energy_and_motion": "O 87%"}, {"frequency_cm-1": 389, "symmetry": "A", "allowed_in": "Raman", "gruneisen_parameter": 0.66, "slope_cm-1_per_GPa": 2.1, "kinetic_energy_and_motion": "O 77%, Ti 23%"}, {"frequency_cm-1": 389, "symmetry": "B2", "allowed_in": "Raman and infrared", "gruneisen_parameter": 0.86, "slope_cm-1_per_GPa": 2.8, "kinetic_energy_and_motion": "O 93%"}, {"frequency_cm-1": 391, "symmetry": "B1", "allowed_in": "Raman and infrared", "gruneisen_parameter": 0.53, "slope_cm-1_per_GPa": 1.7, "kinetic_energy_and_motion": "O 97%"}, {"frequency_cm-1": 396, "symmetry": "B3", "allowed_in": "Raman and infrared", "gruneisen_parameter": 1.01, "slope_cm-1_per_GPa": 3.3, "kinetic_energy_and_motion": "O 90%"}, {"frequency_cm-1": 415, "symmetry": "B3", "allowed_in": "Raman and infrared", "gruneisen_parameter": 0.66, "slope_cm-1_per_GPa": 2.3, "kinetic_energy_and_motion": "O 96%"}, {"frequency_cm-1": 431, "symmetry": "B2", "allowed_in": "Raman and infrared", "gruneisen_parameter": 0.7, "slope_cm-1_per_GPa": 2.5, "kinetic_energy_and_motion": "O 93%"}, {"frequency_cm-1": 431, "symmetry": "A", "allowed_in": "Raman", "gruneisen_parameter": 0.46, "slope_cm-1_per_GPa": 1.6, "kinetic_energy_and_motion": "O 79%, Ti 20%"}, {"frequency_cm-1": 434, "symmetry": "B3", "allowed_in": "Raman and infrared", "gruneisen_parameter": 0.58, "slope_cm-1_per_GPa": 2.1, "kinetic_energy_and_motion": "O 92%"}, {"frequency_cm-1": 435, "symmetry": "B1", "allowed_in": "Raman and infrared", "gruneisen_parameter": 0.58, "slope_cm-1_per_GPa": 2.1, "kinetic_energy_and_motion": "O 87%"}, {"frequency_cm-1": 440, "symmetry": "B2", "allowed_in": "Raman and infrared", "gruneisen_parameter": 0.64, "slope_cm-1_per_GPa": 2.3, "kinetic_energy_and_motion": "Ti 57%, O 43%"}, {"frequency_cm-1": 449, "symmetry": "B1", "allowed_in": "Raman and infrared", "gruneisen_parameter": 0.41, "slope_cm-1_per_GPa": 1.5, "kinetic_energy_and_motion": "O 78%, Ti 22%"}, {"frequency_cm-1": 463, "symmetry": "B2", "allowed_in": "Raman and infrared", "gruneisen_parameter": 0.66, "slope_cm-1_per_GPa": 2.5, "kinetic_energy_and_motion": "O 67%, Ti 33%"}, {"frequency_cm-1": 464, "symmetry": "B3", "allowed_in": "Raman and infrared", "gruneisen_parameter": 0.97, "slope_cm-1_per_GPa": 3.7, "kinetic_energy_and_motion": "O 95%; stretches Ti–O"}, {"frequency_cm-1": 466, "symmetry": "A", "allowed_in": "Raman", "gruneisen_parameter": 0.69, "slope_cm-1_per_GPa": 2.7, "kinetic_energy_and_motion": "O 67%, Ti 32%"}, {"frequency_cm-1": 476, "symmetry": "A", "allowed_in": "Raman", "gruneisen_parameter": 0.53, "slope_cm-1_per_GPa": 2.1, "kinetic_energy_and_motion": "O 91%; stretches Ti–O"}, {"frequency_cm-1": 485, "symmetry": "B2", "allowed_in": "Raman and infrared", "gruneisen_parameter": 0.45, "slope_cm-1_per_GPa": 1.8, "kinetic_energy_and_motion": "O 84%, Ti 16%; stretches Ti–O"}, {"frequency_cm-1": 490, "symmetry": "B1", "allowed_in": "Raman and infrared", "gruneisen_parameter": 0.22, "slope_cm-1_per_GPa": 0.9, "kinetic_energy_and_motion": "O 98%; stretches Ti–O"}, {"frequency_cm-1": 492, "symmetry": "B3", "allowed_in": "Raman and infrared", "gruneisen_parameter": 0.0, "slope_cm-1_per_GPa": 0.0, "kinetic_energy_and_motion": "O 70%, Ti 29%; stretches Ti–O"}, {"frequency_cm-1": 495, "symmetry": "A", "allowed_in": "Raman", "gruneisen_parameter": -0.02, "slope_cm-1_per_GPa": -0.1, "kinetic_energy_and_motion": "O 81%, Ti 19%; stretches Ti–O"}, {"frequency_cm-1": 495, "symmetry": "B2", "allowed_in": "Raman and infrared", "gruneisen_parameter": 0.6, "slope_cm-1_per_GPa": 2.5, "kinetic_energy_and_motion": "O 93%; stretches Ti–O"}, {"frequency_cm-1": 496, "symmetry": "B1", "allowed_in": "Raman and infrared", "gruneisen_parameter": 0.69, "slope_cm-1_per_GPa": 2.8, "kinetic_energy_and_motion": "O 85%; stretches Ti–O"}, {"frequency_cm-1": 538, "symmetry": "B3", "allowed_in": "Raman and infrared", "gruneisen_parameter": -0.51, "slope_cm-1_per_GPa": -2.3, "kinetic_energy_and_motion": "O 89%; stretches Ti–O"}, {"frequency_cm-1": 552, "symmetry": "A", "allowed_in": "Raman", "gruneisen_parameter": -0.86, "slope_cm-1_per_GPa": -3.9, "kinetic_energy_and_motion": "O 78%, Ti 21%; stretches Ti–O"}, {"frequency_cm-1": 555, "symmetry": "B1", "allowed_in": "Raman and infrared", "gruneisen_parameter": -1.15, "slope_cm-1_per_GPa": -5.3, "kinetic_energy_and_motion": "O 74%, Ti 26%; stretches Ti–O"}, {"frequency_cm-1": 566, "symmetry": "B2", "allowed_in": "Raman and infrared", "gruneisen_parameter": -1.31, "slope_cm-1_per_GPa": -6.1, "kinetic_energy_and_motion": "O 62%, Ti 38%; stretches Ti–O"}, {"frequency_cm-1": 636, "symmetry": "A", "allowed_in": "Raman", "gruneisen_parameter": 0.08, "slope_cm-1_per_GPa": 0.4, "kinetic_energy_and_motion": "O 90%; stretches Ti–O"}, {"frequency_cm-1": 637, "symmetry": "B2", "allowed_in": "Raman and infrared", "gruneisen_parameter": 0.05, "slope_cm-1_per_GPa": 0.2, "kinetic_energy_and_motion": "O 84%, Ti 16%; stretches Ti–O"}, {"frequency_cm-1": 669, "symmetry": "B3", "allowed_in": "Raman and infrared", "gruneisen_parameter": -0.32, "slope_cm-1_per_GPa": -1.8, "kinetic_energy_and_motion": "O 77%, Ti 22%; stretches Ti–O"}, {"frequency_cm-1": 702, "symmetry": "B1", "allowed_in": "Raman and infrared", "gruneisen_parameter": 0.23, "slope_cm-1_per_GPa": 1.3, "kinetic_energy_and_motion": "O 90%; stretches Ti–O"}, {"frequency_cm-1": 750, "symmetry": "B2", "allowed_in": "Raman and infrared", "gruneisen_parameter": 0.69, "slope_cm-1_per_GPa": 4.3, "kinetic_energy_and_motion": "O 86%; stretches Ti–O"}, {"frequency_cm-1": 779, "symmetry": "B3", "allowed_in": "Raman and infrared", "gruneisen_parameter": 0.78, "slope_cm-1_per_GPa": 5.0, "kinetic_energy_and_motion": "O 95%; stretches Ti–O"}, {"frequency_cm-1": 790, "symmetry": "A", "allowed_in": "Raman", "gruneisen_parameter": 0.76, "slope_cm-1_per_GPa": 5.0, "kinetic_energy_and_motion": "O 93%; stretches Ti–O"}], "bulk_modulus_GPa": 121, "percent_change_of_axes_for_1_percent_of_volume": {"a": 0.45, "b": 0.26, "c": 0.29}}, "measured": ["Measured on BaTiO3 (P4mm): bulk modulus 162 GPa.", "Measured on BaTiO3 (tetragonal, P4mm): bulk modulus 177 GPa (polycrystal, 293 K)."], "structure": {"cell": {"a": 5.764, "b": 9.914, "c": 13.987}, "sites": [["Ba", "4b", 0, 0.0009, 0.25], ["Ba", "8c", 0.0146, 0.3343, 0.0966], ["Ti", "4a", 0.0271, 0, 0], ["Ti", "8c", 0.0237, 0.3314, 0.8461], ["O", "4b", 0, 0.5208, 0.25], ["O", "8c", 0.0004, 0.1644, 0.9196], ["O", "8c", 0.2244, 0.2557, 0.7532], ["O", "8c", 0.2473, 0.0822, 0.0806], ["O", "8c", 0.2489, 0.0844, 0.4191]], "relaxed_in": "r²SCAN", "starting_structure": "a calculated one from the Materials Project"}, "ground_state": {"method": "r²SCAN", "program": "dft", "energy_above_hull_meV_per_atom": 6, "magnetic_order": "none"}, "notes_on_the_results": {"notes": ["The line at 51 cm⁻¹ moves too unevenly on the two sides to have a single slope. Squeezing and stretching give Grüneisen parameters of 8.41 and 3.12. Any other figure for such a line is the mean of the two sides', and counts as no value.", "The lowest frequency is too near zero to tell whether the crystal would distort, since for such a vibration a real one under 60 cm⁻¹ can't be told from an imaginary one.", "Its harmonic spectrum, by frozen waves, has a mode of 15i cm⁻¹ at Γ, so the crystal may distort at 0 K, and all of this is for the undistorted structure."]}, "run_times": {"this_property": ["r²SCAN relaxation in a fixed cell, 6 runs (30 atoms, 96 k-points): from 25 s (1 step) to 2.0 min (6 steps) on 16 vCPUs (AMD EPYC), summing to 5.9 min.", "r²SCAN DFPT Γ-point phonons with their ground state, 3 runs (30 atoms, 48 k-points): 81 to 90 s each on 16 vCPUs (AMD EPYC), summing to 4.2 min.", "Together these used 2.7 vCPU-hours."]}}